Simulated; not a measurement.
{"formula": "Be2MnBr6", "space_group": "Ibam", "property": "effective masses", "method": {"name": "r²SCAN+U+rVV10 without spin–orbit coupling or phonons, as the bare bands' conductivity masses, averaged over each edge's carriers at 300 K", "program": "The DFT code and BoltzTraP2 26.3.1"}, "notes": ["A carrier's mass is the harmonic mean over directions.", "The distance to the next band is the least at one k-point, among the states within 0.1 eV of the edge.", "The moments are held in their order, which a real crystal may have lost at 300 K. Another order, even of nearly the same energy, can halve or double a heavy mass.", "These masses can depend strongly on the U, and with the same U two codes differed by a quarter in one of our tests. Real carriers in such a crystal may hop as small polarons, which are left out.", "Coordinates of k are in the reciprocal axes of the conventional cell.", "The remaining notes are on the crystal's structure and ground state.", "In our tests on five chlorides and bromides, the gap in r²SCAN with a U was up to 1.5 eV too narrow.", "r²SCAN+U+rVV10 can choose the wrong magnetic order, or give one to a crystal that really has none."], "caution": "Some of these results are doubtful; see the notes after them.", "structure": {"cell": {"a": 6.128, "b": 13.4, "c": 12.166}, "sites": [["Be", "8j", 0.1448, 0.1775, 0], ["Mn", "4a", 0, 0, 0.25], ["Br", "8j", 0.2151, 0.8304, 0], ["Br", "16k", 0.2278, 0.394, 0.3524]], "relaxed_in": "r²SCAN+U+rVV10 (U = 1.7 eV on Mn)", "starting_structure": "a calculated one from the Alexandria database"}, "values": {"electron_mass_mₑ": 18, "electron_masses_by_direction_mₑ": {"along b": 15, "along c": 18, "along a": 23}, "electron_density_of_states_mass_mₑ": 8.6, "effective_density_of_conduction_states_at_300_K_per_cm3": 6.3e+20, "conduction_bottom_at": "zone-boundary point k = (0, 1, 0)", "distance_to_the_next_conduction_band_of_its_spin_eV": 0.13, "hole_mass_mₑ": 3.2, "hole_masses_by_direction_mₑ": {"along a": 2.0, "along b": 3.5, "along c": 6.0}, "hole_density_of_states_mass_mₑ": 4.0, "effective_density_of_valence_states_at_300_K_per_cm3": 2e+20, "valence_top_at": "near k = (0.52, 0, 0.02)", "distance_to_the_next_valence_band_of_its_spin_eV": 0.0}, "ground_state": {"method": "r²SCAN+U+rVV10", "program": "dft", "energy_above_hull_meV_per_atom": 52, "magnetic_order": "antiferromagnetic"}, "notes_on_the_results": {"on_the_method": {"known_error": "We have no test on magnets or on bands as narrow as its electrons' and holes', whose masses depend strongly on the functional and the U, and whose real carriers often hop as small polarons."}}, "run_times": {"this_property": ["r²SCAN+U+rVV10 single point with band energies, 6 runs (18 atoms, 81 k-points, spin-polarised): from 16 s (bands at 1 k-point) to 2.6 min (bands at 320 k-points) on 16 vCPUs, summing to 6.5 min.", "BoltzTraP2, band interpolation and Boltzmann transport (18 atoms, 20 bands, 180 irreducible k-points): 6 s on 4 vCPUs (AMD EPYC).", "Together these used 1.7 vCPU-hours."]}}